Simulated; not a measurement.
{"formula": "Hf9W4Co", "space_group": "P6_3/mmc", "property": "relaxed structure and formation energy", "method": {"name": "r²SCAN", "program": "dft", "known_error": "On alloys and other crystals with few anions or none in our tests, it missed measured formation enthalpies by 0.05 eV per atom and volumes by 1.5% on average. Its competing phases and elements may have used any of our builds. Put on one zero, their energies agreed within 0.13 meV per atom in nine of ten, but about one magnetic run in fifty ended in another state."}, "notes": ["A learned potential took the relaxation's first steps, and DFT finished it. No distortion of lower symmetry was looked for, except any that an order of spins or orbitals brings, so the crystal may be unstable against one.", "The values with spin–orbit coupling rest on a further run, with no atom moved. All the others leave it out.", "The hull is built from a list of measured and predicted phases of these elements, in the same method. Most of those were relaxed by a learned potential and then loosely by DFT, which in a few left the potential's cell as it was.", "In our tests the cohesive energies of 22 transition metals missed by 0.4 eV per atom on average, and a compound carries its elements' errors in proportion.", "The states at the Fermi level are averaged over about 0.1 eV.", "A label such as Hf1 counts that element's sites, in the structure's order.", "The formation energy is relative to hcp Hf, bcc W and ferromagnetic fcc Co (lower in r²SCAN than its usual form).", "Our list of phases has no other structure of this formula, so none was compared.", "r²SCAN puts the magnetic metals Cr, Fe and Co too low in energy beside many of their compounds, so one that has been made can seem unstable, most of all where that element is among its competing phases. In our tests, the formation energies of CoSb, Co₂P, Zr₂Co, HfCo₂, FeGe, FeSi and Cr₃Si lay about 0.1 to 0.2 eV per atom above measured ones, but those of Pt's alloys with Cr or Fe (CrPt₃, FePt, FePt₃ and Fe₃Pt) lay about as far below."], "structure": {"cell": {"a": 8.683, "c": 8.411}, "sites": [["Hf", "6h", 0.5419, 0.0838, 0.25], ["Hf", "12k", 0.2013, 0.4026, 0.0605], ["W", "2a", 0, 0, 0], ["W", "6h", 0.8886, 0.7772, 0.25], ["Co", "2c", "1/3", "2/3", 0.25]], "relaxed_in": "r²SCAN", "before_relaxation": {"source": "a calculated one from the Materials Project", "space_group": "P6_3/mmc", "cell": {"a": 8.674, "c": 8.401}, "sites": [["Hf", "6h", 0.542, 0.084, 0.25], ["Hf", "12k", 0.2014, 0.4028, 0.061], ["W", "2a", 0, 0, 0], ["W", "6h", 0.8884, 0.7768, 0.25], ["Co", "2c", "1/3", "2/3", 0.25]]}}, "values": {"formation_energy_eV_per_atom": -0.114, "energy_above_hull_meV_per_atom": 16, "cohesive_energy_eV_per_atom": 6.82, "band_gap_eV": 0.0, "states_at_fermi_level_per_eV_per_atom": 0.93, "unenhanced_sommerfeld_coefficient_mJ_per_K2_per_mol_of_atoms": 2.19, "density_g_per_cm3": 14.52, "volume_Å3_per_atom": 19.61, "magnetic_order": "none", "formation_energy_with_spin_orbit_eV_per_atom": -0.114, "band_gap_with_spin_orbit_eV": 0.0, "states_at_fermi_level_with_spin_orbit_per_eV_per_atom": 0.94, "dimensions_of_bonding": 3, "is_polar": false, "nearest_neighbours_Å": {"Hf–Co": 2.55, "W–W": 2.69, "Hf–W": 2.9}, "neighbours": {"Hf1": "2 W at 2.90 Å, 1 Co at 3.14 Å and 10 Hf (4 at 3.18 and 6 at 3.25 Å)", "Hf2": "1 Co at 2.55 Å, 4 W (1 at 2.94 and 3 at 3.07 Å) and 9 Hf at 3.18 to 3.44 Å", "W1": "6 W at 2.69 Å and 6 Hf at 3.07 Å [icosahedron]", "W2": "4 W (2 at 2.69 and 2 at 2.90 Å) and 8 Hf (2 at 2.90, 2 at 2.94 and 4 at 3.07 Å) [icosahedron]", "Co": "9 Hf (6 at 2.55 and 3 at 3.14 Å)"}, "lowest_mixture_of_other_formulas": [{"formula": "HfW2", "space_group": "Fd-3m", "share_of_atoms": 0.429, "formation_energy_eV_per_atom": -0.166, "structure_is_from": "the Materials Project"}, {"formula": "Hf", "share_of_atoms": 0.429}, {"formula": "HfCo", "space_group": "Pm-3m", "share_of_atoms": 0.143, "formation_energy_eV_per_atom": -0.412, "structure_is_from": "the Materials Project"}], "energy_above_that_mixture_meV_per_atom": 16}, "notes_on_the_results": {"notes": ["The relaxed crystal is itself among the listed phases, one from the Materials Project, and the Materials Project or the COD lists a sample in its space group.", "No lower state came from starting with parallel or opposed spins."]}, "run_times": {"relaxation_and_ground_state": ["The learned potential PET-OMat, first guess at the structure, which DFT may not use (28 atoms): 11 s on 4 vCPUs (Intel Xeon).", "r²SCAN single point, 10 runs (28 atoms): from 33 s (80 k-points, light settings) to 6.2 min (80 k-points, spin-polarised, light settings) on 4 vCPUs, summing to 24 min.", "r²SCAN single point, 4 runs: from 48 s (28 atoms, 6×6×6 k-mesh) to 3.5 min (56 atoms, 40 k-points, spin-polarised, light settings) on 16 vCPUs, summing to 6.1 min.", "r²SCAN single point (28 atoms, 80 k-points, spin-polarised, light settings): 7 s on one H100 GPU.", "r²SCAN relaxation (28 atoms, 5×5×5 k-mesh, 5 steps): 5.9 min on 4 vCPUs (AMD EPYC 7R43).", "r²SCAN single point with band energies (28 atoms, 5×5×5 k-mesh, bands at 58 k-points): 3.4 min on 4 vCPUs (Intel Xeon Platinum 8124M).", "r²SCAN single point with density of states (28 atoms, 4×4×4 k-mesh, 8×8×8 k-mesh for the density of states): 50 s on 16 vCPUs (AMD EPYC).", "r²SCAN+SOC single point with density of states (28 atoms, 4×4×4 k-mesh, 8×8×8 k-mesh for the density of states): 3.4 min on 16 vCPUs (AMD EPYC).", "Together these used 5.0 vCPU-hours and 7 s of an H100."]}}